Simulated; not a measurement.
{"formula": "Ba", "space_group": "Im-3m", "property": "relaxed structure and ground state", "method": {"name": "AM05", "program": "VASP 6.6.1", "in_general": "The crystal is relaxed with density functional theory in VASP, a plane-wave PAW code, using AM05, a GGA functional, with spin. DFT starts from a learned potential's guess (PET-MAD or PET-OMat) where that lies near the starting structure, and from the starting structure too where the guess goes far. A few collinear magnetic orders are tried wherever a moment survives, and the relaxation keeps the starting symmetry unless such an order lowers it. All this is at 0 K, for perfectly ordered crystals, without zero-point energy, spin–orbit coupling, a Hubbard U or long-range dispersion forces. VASP gives the energies, forces and stresses, and our own optimiser moves the atoms and the cell, with the stress corrected for the finite cutoff."}, "values": {"volume_Å3_per_atom": 61.04, "density_g_per_cm3": 3.74, "formation_energy_eV_per_atom": 0.0, "band_gap_eV": 0.0, "magnetic_order": "none"}, "structure": {"cell": {"a": 4.961}, "sites": [["Ba", "2a", 0, 0, 0]], "relaxed_in": "AM05", "starting_structure": "a measured one from the Crystallography Open Database", "before_relaxation": {"space_group": "Im-3m", "cell": {"a": 5.025}, "sites": [["Ba", "2a", 0, 0, 0]]}}, "measured": ["Measured at 300 K: a = 5.025 Å (Wyckoff, Crystal Structures, volume 1, 1963; COD 9008529). The relaxed volume is 3.8% smaller."], "notes_on_the_results": {"notes": ["Relaxed Ba: space group Im-3m, 1 atom in the primitive cell, 61.04 Å³ per atom, 3.74 g/cm³", "Neighbours: Ba has 14 Ba (8 at 4.30 and 6 at 4.96 Å).", "Formation energy: 0.000 eV per atom, from bcc Ba (space group Im-3m).", "Magnetism: no moments survive from a start with parallel spins.", "Band gap (AM05): none, so it is a metal. The density of states at the Fermi level, averaged over about 0.1 eV, is 1.22 per eV per atom."]}, "run_times": {"this_calculation": ["VASP, AM05 single point (1 atom, 5×5×5 k-mesh, spin-polarised, light settings): 14 s on 16 vCPUs (AMD EPYC).", "The learned potential PET-OMat, finite-difference Hessian to precondition DFT's relaxation, 2 runs (1 atom): 8 to 9 s each on 4 vCPUs (AMD EPYC).", "VASP, AM05 relaxation, 2 runs (1 atom, 3 steps): 25 s (9×9×9 k-mesh) and 38 s (13×13×13 k-mesh) on 16 vCPUs.", "VASP, AM05 single point with band energies (1 atom, 9×9×9 k-mesh, bands at 72 k-points): 14 s on 16 vCPUs (AMD EPYC).", "Together these used 25 vCPU-minutes."]}}